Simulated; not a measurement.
{"title": "GaH(g) + NH₂* → NH(GaH₂)*, at a surface In atom on otherwise H-covered InN(0001)", "sort": "insertion in a surface bond", "process": "epitaxy on InN from the vapour, or its doping, pretreatment or contamination", "equation": "GaH(g) + NH₂* → NH(GaH₂)*", "surface": "H-covered InN(0001): the face that ends in In. Three top atoms in four bear H, except at the reacting site. The site is two neighbouring top atoms (In and In), of which the first bears NH₂ and the second H. The step takes place at the first of those two atoms. In the equation, * marks a group on the surface.", "molecules": ["gallium monohydride"], "series": [{"series": "insertion in a surface bond, as the crystal changes (reaction: GaH(g) + NH₂* → NH(GaH₂)*; face: (0001); cover of the other sites: H; other atom's group: H)", "what_changes": "the crystal", "here": "InN, at a surface In atom, with one top atom in four uncovered"}, {"series": "insertion in a surface bond, as the reaction changes (crystal: InN; face: (0001); cover of the other sites: H; other atom's group: H; at a surface In atom, with one top atom in four uncovered)", "what_changes": "the reaction", "here": "GaH(g) + NH₂* → NH(GaH₂)*"}], "method": {"slab": "The slab has 8 atomic layers, and was built at the bulk's r²SCAN+rVV10 lattice constants. Its lowest two layers are held, as is the underside's ending of H on three dangling bonds in four and BF₃ on the fourth. The top's reconstruction and cover were chosen, and weren't tested against others. For this record DFT relaxed all but the 45 held atoms of the slab's 128 (In₄₈B₃N₄₉H₁₉F₉), in a periodic cell of 12.25 by 12.25 Å at 120° (1.30 nm²) that is 27.5 Å high.", "dft": "Plane-wave PAW DFT in our DFT code, with a cutoff of 570 eV (around which the plane waves fade out), a 2×2 mesh of k-points shifted from Γ by 0.5 and 0.5 of a step, Gaussian smearing of 0.02 eV and a dipole correction. Each gas is one molecule in a box, at the same cutoff. Structures were converged on r²SCAN+rVV10's own forces, to 0.03 eV/Å unless a doubt says otherwise, by our optimiser, in which a learned potential only chooses the next point. Each energy is then a single point with a search for lower electronic states, magnetic ones included. The values in HSE06-D3(BJ), rev-vdW-DF2 and RPBE are such single points on r²SCAN+rVV10's structures, and not those methods' own minima or saddles. RPBE has no dispersion term, so can put a state that dispersion binds, as it does a large adsorbed molecule, far too high.", "search": "Paths were searched with the potential PET-MAD (PET-MAD-S 1.6, learned from r²SCAN without spin), with D3(BJ) added. From 2 choices of reacting atoms it relaxed 140 poses with the bonds half made, tried to climb from 21 of them to saddles, and drove the bonds from 26 other starts, and found 13 paths, repeats included. 3 of the lowest paths were then tried in DFT. The record gives one that runs downhill from the gas if there is one, and otherwise the lowest, preferring those without side reactions. Each saddle has a negative curvature in DFT, and was followed down on both sides. A lower path, or another reaction altogether, may exist. Any barrier between the gas and the path's start wasn't searched for in DFT.", "zero_point_terms": "They are harmonic, from the vibrations of 7 atoms at and around the reacting bonds, with all the others held. Each is for r²SCAN+rVV10's own states, and needn't suit a method whose value is between others.", "warnings": "The optimiser's points go through the program's interface for dynamics, which can warn of a trajectory's energy whenever the search jumps to an unrelated structure. A real change of electronic state at a given structure shows against its single point, and is then listed as a doubt."}, "known_errors": ["This sort of step hasn't been checked against measurements. Where 17 of our saddles' energies from the gas were set against experiments, mostly for small molecules on silicon and metals, r²SCAN+rVV10 was off by 0.38 eV on average (70% of their mean size), and too low in 16. On the same structures the error was 0.30 eV (55%) in rev-vdW-DF2, 0.28 eV (51%) in RPBE.", "In 94 random steps of this kind, a second search with two to four times the tries found a path more than 0.1 eV lower, or one with no barrier, in 6, where barriers averaged 1.0 eV. Six slower ones hadn't ended, and neither search can find a mechanism that wasn't among its routes.", "On our structures, mostly of non-metals, VASP's single points repeated 133 of r²SCAN+rVV10's barriers to 0.008 eV on average (1% of their mean size), and 159 reaction energies to 0.012 eV (1%). A finer k-mesh moved such values by under 0.01 eV on average (under 1%), and by 0.17 eV at most.", "Energies are electronic ones, extrapolated to no smearing, with no zero-point, thermal or entropy terms and no spin–orbit coupling. They hold for this slab and coverage, and the slab's size wasn't varied for this case."], "doubts": ["Some of these results are doubtful; see the notes after them."], "reacting_bonds": {"site_and_mechanism": "the Ga atom enters the N–H bond", "bonds_to_form": ["Ga129–N126", "Ga129–H128"], "bonds_to_break": ["N126–H128"]}, "outcome": "One saddle was found on the path.", "values": [{"quantity": "barrier", "definition": "The energy of the saddle less that of the path's start.", "eV": null}, {"quantity": "saddle's energy from the gas", "definition": "The energy of the saddle less that of the reactants apart. It's negative where the saddle lies below the gas's level.", "eV": null}, {"quantity": "reverse barrier", "definition": "The energy of the saddle less that of the path's end.", "eV": null}, {"quantity": "adsorption energy", "definition": "The energy of the path's start less that of the reactants apart. It's negative where the gas binds. The value includes a change of the surface's own, in which In1–N126 parted. Only places near the reacting sites were searched.", "eV": {"r²SCAN+rVV10": -3.02, "HSE06-D3(BJ)": -3.01, "rev-vdW-DF2": -2.55, "RPBE": -2.13}, "agreement": "The slab's 3 methods with dispersion agree on the sign, and span 0.47 eV, or 16% of r²SCAN+rVV10's value. RPBE, without dispersion, has the same sign as r²SCAN+rVV10.", "zero_point_term_to_add_eV": {"r²SCAN+rVV10": 0.13}}, {"quantity": "reaction energy", "definition": "The energy of the path's end less that of the reactants apart. It's negative where the step releases energy. The product is the minimum in which this path ends, and may not be the lowest.", "eV": {"r²SCAN+rVV10": -1.86, "HSE06-D3(BJ)": -1.77, "rev-vdW-DF2": -1.37, "RPBE": -0.98}, "agreement": "The slab's 3 methods with dispersion agree on the sign, and span 0.49 eV, or 26% of r²SCAN+rVV10's value. RPBE, without dispersion, has the same sign as r²SCAN+rVV10.", "zero_point_term_to_add_eV": {"r²SCAN+rVV10": -0.03}}], "notes": ["No rate is given, since the barrier or the vibrations that were calculated don't support one."], "states": {"about": "All of these are r²SCAN+rVV10's, unless a key names another method. An atom's number is its place in the cell, and a bonded neighbour is any atom within about 1.3 times the sum of the covalent radii, which at a saddle can be a mere contact. Energies count from the surface before the step, with any arriving gas far away. An imaginary wavenumber is from DFT's curvature along a direction that the optimiser's model gave, so its size is a lower limit. Stiff vibrations are the harmonic ones above 1300 cm⁻¹, of the atoms around the reacting bonds alone. A slab's gap and edges are those of the whole thin slab at its k-points, surface states and underside included, so they aren't the material's own. Those points omit Γ, so they can overstate even the slab's gap, and serve only to compare states. Where a molecule has no bound empty level, its LUMO is a state of its box. The dipole is the whole cell's, and is positive where its positive end is on top.", "in_order": [{"state": "the surface before the step", "is": "a minimum", "lengths_Å": {"N126–H128": 1.02}, "stiff_vibrations_per_cm": [1537, 3422, 3519], "bonded_neighbours_Å": {"N126": "H128 1.02, H127 1.02, In6 2.28, In1 2.28", "H128": "N126 1.02"}, "bader_charges_e": {"N126": -1.27, "H128": 0.39}, "gap_eV": {"r²SCAN+rVV10": 1.36, "HSE06-D3(BJ)": 1.98}, "band_edges_from_the_vacuum_eV": {"r²SCAN+rVV10": {"highest_filled": -6.23, "lowest_empty": -4.87}, "HSE06-D3(BJ)": {"highest_filled": -6.67, "lowest_empty": -4.68}}, "dipole_e_Å": 1.06}, {"state": "the arriving gas", "is": "a molecule of GaH", "stiff_vibrations_per_cm": [1589], "bonded_neighbours_Å": {"Ga129": "H130 1.67"}, "bader_charges_e": {"Ga129": 0.51}, "homo_lumo_gap_eV": {"r²SCAN+rVV10": 3.02, "HSE06-D3(BJ)": 3.52}}, {"state": "the path's start", "is": "a minimum", "energy_eV": -3.02, "lengths_Å": {"Ga129–N126": 2.03, "Ga129–H128": 2.54, "N126–H128": 1.02}, "stiff_vibrations_per_cm": [1548, 1959, 3442, 3525], "bonded_neighbours_Å": {"N126": "H127 1.02, H128 1.02, Ga129 2.03, In6 2.20", "H128": "N126 1.02", "Ga129": "H130 1.55, H125 1.80, N126 2.03, In1 2.63"}, "bader_charges_e": {"N126": -1.28, "H128": 0.39, "Ga129": 0.87, "sum over the atoms from the gas": 0.52}, "gap_eV": {"r²SCAN+rVV10": 1.1, "HSE06-D3(BJ)": 1.57}, "dipole_e_Å": 1.08, "other_bonds_since_the_reactants": "In1–Ga129 and H125–Ga129 formed, and In1–N126 parted"}, {"state": "the saddle", "is": "a saddle", "energy_eV": -0.38, "lengths_Å": {"Ga129–N126": 1.89, "Ga129–H128": 1.76, "N126–H128": 1.58}, "angles_deg": {"H128–N126–Ga129": 60, "N126–H128–Ga129": 69}, "imaginary_wavenumber_per_cm": 1306, "stiff_vibrations_per_cm": [1440, 2044, 3497], "bonded_neighbours_Å": {"N126": "H127 1.02, Ga129 1.89, In6 2.13", "H128": "Ga129 1.76, In1 2.05", "Ga129": "H130 1.53, H125 1.67, H128 1.76, N126 1.89"}, "bader_charges_e": {"N126": -1.34, "H128": -0.12, "Ga129": 1.25, "sum over the atoms from the gas": 0.94}, "gap_eV": {"r²SCAN+rVV10": 0.67, "HSE06-D3(BJ)": 1.08}, "dipole_e_Å": 1.12, "other_bonds_since_the_reactants": "In1–H128 and H125–Ga129 formed, and In1–N126 parted"}, {"state": "the path's end", "is": "a minimum", "energy_eV": -1.86, "lengths_Å": {"Ga129–N126": 1.83, "Ga129–H128": 1.81, "N126–H128": 2.98}, "stiff_vibrations_per_cm": [1455, 2034, 3507], "bonded_neighbours_Å": {"N126": "H127 1.02, Ga129 1.83, In6 2.08", "H128": "Ga129 1.81, In1 1.87", "Ga129": "H130 1.53, H125 1.74, H128 1.81, N126 1.83"}, "bader_charges_e": {"N126": -1.42, "H128": -0.44, "Ga129": 1.32, "sum over the atoms from the gas": 1.01}, "gap_eV": {"r²SCAN+rVV10": 1.15, "HSE06-D3(BJ)": 1.86}, "dipole_e_Å": 0.91, "other_bonds_since_the_reactants": "In1–H128 and H125–Ga129 formed, and In1–N126 parted"}]}, "structures": {"about": "Positions in Å of the reacting groups and the atoms that hold them, with the vacuum along +z. The slab is periodic in its plane, so two bonded atoms may be printed a cell apart. The minima and saddles are r²SCAN+rVV10's.", "the path's start": "In1 4.06 0.01 17.42; In6 4.09 3.49 17.18; H125 1.57 1.66 19.02; N126 3.97 3.08 19.34; H127 3.42 3.76 19.86; H128 4.91 3.10 19.73; Ga129 3.22 1.22 19.60; H130 2.94 0.97 21.10", "the saddle": "In1 4.07 0.03 17.40; In6 4.10 3.49 17.25; H125 1.35 1.62 19.02; N126 3.99 2.89 19.29; H127 4.56 3.32 20.01; H128 4.30 1.38 18.93; Ga129 2.80 1.51 19.84; H130 2.64 0.93 21.24", "the path's end": "In1 4.08 0.02 17.22; In6 4.09 3.53 17.29; H125 1.51 1.68 19.03; N126 3.78 3.31 19.34; H127 4.59 3.56 19.90; H128 3.73 0.35 19.02; Ga129 3.01 1.76 19.90; H130 2.74 1.19 21.30"}, "notes_on_the_results": {"doubts": ["As relaxed, the surface differs from the surface as it was built and described: it has gained 1 In–N bond.", "Another proposed path, which might be lower, came to nothing in DFT. A fragment took another site first."]}, "run_times": ["relaxations with the learned potential PET-MAD and D3(BJ) (128 atoms): 89 s on 8 vCPUs (Intel Xeon).", "search for the step's paths with the learned potential PET-MAD and D3(BJ) (130 atoms): 6,421 s on 16 vCPUs (AMD EPYC).", "r²SCAN+rVV10 relaxation in our DFT code, with the learned potential PET-MAD choosing the steps, 5 runs (128 to 130 atoms): 119 to 1,134 s each on 16 vCPUs (AMD EPYC, Intel Xeon, Intel Xeon 6975P-C).", "r²SCAN+rVV10 single point in our DFT code, with a search for lower electronic states, 8 runs (128 to 130 atoms): 181 to 1,470 s each on 16 vCPUs (AMD EPYC, Intel Xeon).", "r²SCAN+rVV10 relaxation of a molecule in our DFT code, with the learned potential PET-MAD choosing the steps (2 atoms): 35 s on 8 vCPUs (AMD EPYC).", "r²SCAN+rVV10 single point of a molecule in our DFT code, with a search for lower electronic states (2 atoms): 52 s on 8 vCPUs (AMD EPYC).", "r²SCAN+rVV10 search for saddles and their ends in our DFT code, with the learned potential PET-MAD choosing the steps (130 atoms): 7,577 s on 16 vCPUs (Intel Xeon).", "rev-vdW-DF2 single point of a molecule in our DFT code, with a search for lower electronic states (2 atoms): 16 s on 8 vCPUs (AMD EPYC).", "RPBE single point of a molecule in our DFT code, with a search for lower electronic states (2 atoms): 9 s on 8 vCPUs (AMD EPYC).", "HSE06-D3(BJ) single point of a molecule in our DFT code, with a search for lower electronic states (2 atoms): 16 s on 8 vCPUs (AMD EPYC).", "rev-vdW-DF2 single point in our DFT code, with a search for lower electronic states (128 atoms): 276 s on 16 vCPUs (Intel Xeon).", "RPBE single point in our DFT code, with a search for lower electronic states (128 atoms): 93 s on 16 vCPUs (AMD EPYC).", "HSE06-D3(BJ) single point in our DFT code, with a search for lower electronic states (128 atoms): 32 s on one H100.", "rev-vdW-DF2 single points on 3 structures in our DFT code, with a search for lower electronic states (130 atoms): 632 s on 16 vCPUs (AMD EPYC).", "RPBE single points on 3 structures in our DFT code, with a search for lower electronic states (130 atoms): 646 s on 16 vCPUs (AMD EPYC).", "HSE06-D3(BJ) single points on 3 structures in our DFT code, with a search for lower electronic states (130 atoms): 93 s on one H100.", "r²SCAN+rVV10 force constants by finite differences in our DFT code, 4 runs (128 to 130 atoms): 779 to 1,323 s each on 16 vCPUs (AMD EPYC, Intel Xeon).", "r²SCAN+rVV10 force constants by finite differences in our DFT code (2 atoms): 32 s on 8 vCPUs (AMD EPYC)."]}